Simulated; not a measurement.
{"series": "on several surfaces: first SiMe₂Cl₂ binds at X–H and loses Cl as HCl; and in this step NH₃ replaces the grafted group's Cl with NH₂, releasing HCl", "what_changes": "the surface", "about": "These values are gathered from the members' own records, and the series may have further members that aren't given here. A pair of members is compared in the methods that have both. The methods disagree on it if two put it in opposite orders, each by more than any stated margin, and it's otherwise too close to tell if one is within that margin. Signs are counted likewise. A percentage is null where the mean size is within the margin. Agreement between methods doesn't show that they're right.", "quantities": [{"quantity": "the barrier from the lowest earlier minimum on the surface to the saddle, in eV", "methods_and_checks": [{"for": ["α-cristobalite SiO₂(101) with 4.9 single silanols per nm²"], "about": "Plane-wave PAW DFT on slabs in VASP 6.6.1, with no zero-point terms. A learned potential proposed the structures, r²SCAN+rVV10 converged them, and any other method is a single point on those. This sort of step missed our check against measurements. Against 4 measured apparent activation energies, of silanes with silica's OH and of water with Al–CH₃, with zero-point terms added, r²SCAN+rVV10 was off by 0.27 eV on average (31% of their mean size), and too low in 2. On the same structures the error was 0.26 eV (30%) in HSE06-D3(BJ), 0.28 eV (33%) in rev-vdW-DF2, 0.48 eV (56%) in RPBE. Of 5 differences over 0.3 eV between those cases, r²SCAN+rVV10 had the right sign in 3, and was off by 0.45 eV (55%) on average. One reference was measured in supercritical CO₂, and one is our slope through two measured rates. No barrier of a metal precursor, or on a nitride, was checked. As a rough test of energies, one molecule's ligand exchanges in r²SCAN+rVV10 released this share of a whole cycle's measured heat, which includes the film's condensation: 72% for Al₂O₃. These checks, and any counts of repeated searches, are from calculations in our DFT code, another code. On our DFT code's structures for 81 cases, VASP's barriers and energies differed from that code's by a mean 0.016 eV in r²SCAN+rVV10 (1.4% of their mean size), by 0.009 eV or less in HSE06-D3(BJ) and RPBE (under 1%), and by 0.031 eV in rev-vdW-DF2 (3%). In the 38 quickest of 64 cases that were repeated whole, r²SCAN+rVV10's values differed by a median 0.013 eV (1%). But three of those searches ended with another path or site, and had values up to fourfold, or 1.5 eV, apart. RPBE has no dispersion term, so can put a state that dispersion binds, as it does a large adsorbed molecule, far too high. The methods' agreement is therefore also counted without it. A value “on a cluster” is a hybrid's on the slab, corrected to the named method on a cluster that is cut from it, and so isn't independent of that hybrid's."}, {"for": ["β-Si₃N₄(0001) with 6.0 NH₂ and 6.0 NH per nm²"], "about": "Plane-wave PAW DFT on slabs in VASP 6.6.1, with no zero-point terms. A learned potential proposed the structures, r²SCAN+rVV10 converged them, and any other method is a single point on those. This sort of step missed our check against measurements. Against 4 measured apparent activation energies, of silanes with silica's OH and of water with Al–CH₃, with zero-point terms added, r²SCAN+rVV10 was off by 0.27 eV on average (31% of their mean size), and too low in 2. On the same structures the error was 0.26 eV (30%) in HSE06-D3(BJ), 0.28 eV (33%) in rev-vdW-DF2, 0.48 eV (56%) in RPBE. Of 5 differences over 0.3 eV between those cases, r²SCAN+rVV10 had the right sign in 3, and was off by 0.45 eV (55%) on average. One reference was measured in supercritical CO₂, and one is our slope through two measured rates. No barrier of a metal precursor, or on a nitride, was checked. As a rough test of energies, one molecule's ligand exchanges in r²SCAN+rVV10 released this share of a whole cycle's measured heat, which includes the film's condensation: 72% for Al₂O₃. These checks, and any counts of repeated searches, are from calculations in our DFT code, another code. On our DFT code's structures for 81 cases, VASP's barriers and energies differed from that code's by a mean 0.016 eV in r²SCAN+rVV10 (1.4% of their mean size), by 0.009 eV or less in HSE06-D3(BJ) and RPBE (under 1%), and by 0.031 eV in rev-vdW-DF2 (3%). In the 38 quickest of 64 cases that were repeated whole, r²SCAN+rVV10's values differed by a median 0.013 eV (1%). But three of those searches ended with another path or site, and had values up to fourfold, or 1.5 eV, apart. RPBE has no dispersion term, so can put a state that dispersion binds, as it does a large adsorbed molecule, far too high. The methods' agreement is therefore also counted without it."}], "members": [{"member": "α-cristobalite SiO₂(101) with 4.9 single silanols per nm²", "note": "Its own record lists a doubt.", "r²SCAN+rVV10": 0.78, "CCSD(T) on a cluster": 0.89, "HSE06-D3(BJ)": 0.86, "rev-vdW-DF2": 0.8, "RPBE": 1.01, "ωB97M-V on a cluster": 0.86}, {"member": "β-Si₃N₄(0001) with 6.0 NH₂ and 6.0 NH per nm²", "note": "Its own record lists a doubt.", "r²SCAN+rVV10": 0.63, "HSE06-D3(BJ)": 0.66, "rev-vdW-DF2": 0.64, "RPBE": 0.89}], "agreement": {"margin": 0.03, "all methods but CCSD(T) on a cluster and RPBE and ωB97M-V on a cluster": {"on_each_member's_sign": {"agree": 2, "disagree": 0}, "on_each_pair's_order": {"agree": 1, "disagree": 0}}, "all methods": {"on_each_member's_sign": {"agree": 2, "disagree": 0}, "on_each_pair's_order": {"agree": 1, "disagree": 0}}, "HSE06-D3(BJ) against r²SCAN+rVV10": {"on_each_member's_sign": {"agree": 2, "disagree": 0}, "on_each_pair's_order": {"agree": 1, "disagree": 0}, "mean_difference": 0.055, "mean_absolute_difference_as_percent_of_the_mean_size": 7.8, "mean_absolute_difference_in_changes_between_members_as_percent_of_their_mean_size": 33.3}, "rev-vdW-DF2 against r²SCAN+rVV10": {"on_each_member's_sign": {"agree": 2, "disagree": 0}, "on_each_pair's_order": {"agree": 1, "disagree": 0}, "mean_difference": 0.015, "mean_absolute_difference_as_percent_of_the_mean_size": 2.1, "mean_absolute_difference_in_changes_between_members_as_percent_of_their_mean_size": 6.7}, "RPBE against r²SCAN+rVV10": {"on_each_member's_sign": {"agree": 2, "disagree": 0}, "on_each_pair's_order": {"agree": 1, "disagree": 0}, "mean_difference": 0.245, "mean_absolute_difference_as_percent_of_the_mean_size": 34.8, "mean_absolute_difference_in_changes_between_members_as_percent_of_their_mean_size": 20.0}}}, {"quantity": "the largest rise on the whole way from the reactants to the products, any desorption included, in eV", "methods_and_checks": [{"for": ["α-cristobalite SiO₂(101) with 4.9 single silanols per nm²"], "about": "Plane-wave PAW DFT on slabs in VASP 6.6.1, with no zero-point terms. A learned potential proposed the structures, r²SCAN+rVV10 converged them, and any other method is a single point on those. This sort of step missed our check against measurements. Against 4 measured apparent activation energies, of silanes with silica's OH and of water with Al–CH₃, with zero-point terms added, r²SCAN+rVV10 was off by 0.27 eV on average (31% of their mean size), and too low in 2. On the same structures the error was 0.26 eV (30%) in HSE06-D3(BJ), 0.28 eV (33%) in rev-vdW-DF2, 0.48 eV (56%) in RPBE. Of 5 differences over 0.3 eV between those cases, r²SCAN+rVV10 had the right sign in 3, and was off by 0.45 eV (55%) on average. One reference was measured in supercritical CO₂, and one is our slope through two measured rates. No barrier of a metal precursor, or on a nitride, was checked. As a rough test of energies, one molecule's ligand exchanges in r²SCAN+rVV10 released this share of a whole cycle's measured heat, which includes the film's condensation: 72% for Al₂O₃. These checks, and any counts of repeated searches, are from calculations in our DFT code, another code. On our DFT code's structures for 81 cases, VASP's barriers and energies differed from that code's by a mean 0.016 eV in r²SCAN+rVV10 (1.4% of their mean size), by 0.009 eV or less in HSE06-D3(BJ) and RPBE (under 1%), and by 0.031 eV in rev-vdW-DF2 (3%). In the 38 quickest of 64 cases that were repeated whole, r²SCAN+rVV10's values differed by a median 0.013 eV (1%). But three of those searches ended with another path or site, and had values up to fourfold, or 1.5 eV, apart. RPBE has no dispersion term, so can put a state that dispersion binds, as it does a large adsorbed molecule, far too high. The methods' agreement is therefore also counted without it. A value “on a cluster” is a hybrid's on the slab, corrected to the named method on a cluster that is cut from it, and so isn't independent of that hybrid's."}, {"for": ["β-Si₃N₄(0001) with 6.0 NH₂ and 6.0 NH per nm²"], "about": "Plane-wave PAW DFT on slabs in VASP 6.6.1, with no zero-point terms. A learned potential proposed the structures, r²SCAN+rVV10 converged them, and any other method is a single point on those. This sort of step missed our check against measurements. Against 4 measured apparent activation energies, of silanes with silica's OH and of water with Al–CH₃, with zero-point terms added, r²SCAN+rVV10 was off by 0.27 eV on average (31% of their mean size), and too low in 2. On the same structures the error was 0.26 eV (30%) in HSE06-D3(BJ), 0.28 eV (33%) in rev-vdW-DF2, 0.48 eV (56%) in RPBE. Of 5 differences over 0.3 eV between those cases, r²SCAN+rVV10 had the right sign in 3, and was off by 0.45 eV (55%) on average. One reference was measured in supercritical CO₂, and one is our slope through two measured rates. No barrier of a metal precursor, or on a nitride, was checked. As a rough test of energies, one molecule's ligand exchanges in r²SCAN+rVV10 released this share of a whole cycle's measured heat, which includes the film's condensation: 72% for Al₂O₃. These checks, and any counts of repeated searches, are from calculations in our DFT code, another code. On our DFT code's structures for 81 cases, VASP's barriers and energies differed from that code's by a mean 0.016 eV in r²SCAN+rVV10 (1.4% of their mean size), by 0.009 eV or less in HSE06-D3(BJ) and RPBE (under 1%), and by 0.031 eV in rev-vdW-DF2 (3%). In the 38 quickest of 64 cases that were repeated whole, r²SCAN+rVV10's values differed by a median 0.013 eV (1%). But three of those searches ended with another path or site, and had values up to fourfold, or 1.5 eV, apart. RPBE has no dispersion term, so can put a state that dispersion binds, as it does a large adsorbed molecule, far too high. The methods' agreement is therefore also counted without it."}], "members": [{"member": "α-cristobalite SiO₂(101) with 4.9 single silanols per nm²", "note": "Its own record lists a doubt.", "r²SCAN+rVV10": 1.03, "CCSD(T) on a cluster": 1.03, "HSE06-D3(BJ)": 1.08, "rev-vdW-DF2": 1.01, "RPBE": 1.01, "ωB97M-V on a cluster": 1.07}, {"member": "β-Si₃N₄(0001) with 6.0 NH₂ and 6.0 NH per nm²", "note": "Its own record lists a doubt.", "r²SCAN+rVV10": 1.13, "HSE06-D3(BJ)": 1.15, "rev-vdW-DF2": 1.1, "RPBE": 0.89}], "agreement": {"margin": 0.03, "all methods but CCSD(T) on a cluster and RPBE and ωB97M-V on a cluster": {"on_each_member's_sign": {"agree": 2, "disagree": 0}, "on_each_pair's_order": {"agree": 1, "disagree": 0}}, "all methods": {"on_each_member's_sign": {"agree": 2, "disagree": 0}, "on_each_pair's_order": {"agree": 0, "disagree": 1}}, "HSE06-D3(BJ) against r²SCAN+rVV10": {"on_each_member's_sign": {"agree": 2, "disagree": 0}, "on_each_pair's_order": {"agree": 1, "disagree": 0}, "mean_difference": 0.035, "mean_absolute_difference_as_percent_of_the_mean_size": 3.2, "mean_absolute_difference_in_changes_between_members_as_percent_of_their_mean_size": 30.0}, "rev-vdW-DF2 against r²SCAN+rVV10": {"on_each_member's_sign": {"agree": 2, "disagree": 0}, "on_each_pair's_order": {"agree": 1, "disagree": 0}, "mean_difference": -0.025, "mean_absolute_difference_as_percent_of_the_mean_size": 2.3, "mean_absolute_difference_in_changes_between_members_as_percent_of_their_mean_size": 10.0}, "RPBE against r²SCAN+rVV10": {"on_each_member's_sign": {"agree": 2, "disagree": 0}, "on_each_pair's_order": {"agree": 0, "disagree": 1}, "mean_difference": -0.13, "mean_absolute_difference_as_percent_of_the_mean_size": 12.0, "mean_absolute_difference_in_changes_between_members_as_percent_of_their_mean_size": 220.0}}}, {"quantity": "the saddle's energy from the gas, in eV", "methods_and_checks": [{"for": ["α-cristobalite SiO₂(101) with 4.9 single silanols per nm²"], "about": "Plane-wave PAW DFT on slabs in VASP 6.6.1, with no zero-point terms. A learned potential proposed the structures, r²SCAN+rVV10 converged them, and any other method is a single point on those. This sort of step missed our check against measurements. Against 4 measured apparent activation energies, of silanes with silica's OH and of water with Al–CH₃, with zero-point terms added, r²SCAN+rVV10 was off by 0.27 eV on average (31% of their mean size), and too low in 2. On the same structures the error was 0.26 eV (30%) in HSE06-D3(BJ), 0.28 eV (33%) in rev-vdW-DF2, 0.48 eV (56%) in RPBE. Of 5 differences over 0.3 eV between those cases, r²SCAN+rVV10 had the right sign in 3, and was off by 0.45 eV (55%) on average. One reference was measured in supercritical CO₂, and one is our slope through two measured rates. No barrier of a metal precursor, or on a nitride, was checked. As a rough test of energies, one molecule's ligand exchanges in r²SCAN+rVV10 released this share of a whole cycle's measured heat, which includes the film's condensation: 72% for Al₂O₃. These checks, and any counts of repeated searches, are from calculations in our DFT code, another code. On our DFT code's structures for 81 cases, VASP's barriers and energies differed from that code's by a mean 0.016 eV in r²SCAN+rVV10 (1.4% of their mean size), by 0.009 eV or less in HSE06-D3(BJ) and RPBE (under 1%), and by 0.031 eV in rev-vdW-DF2 (3%). In the 38 quickest of 64 cases that were repeated whole, r²SCAN+rVV10's values differed by a median 0.013 eV (1%). But three of those searches ended with another path or site, and had values up to fourfold, or 1.5 eV, apart. RPBE has no dispersion term, so can put a state that dispersion binds, as it does a large adsorbed molecule, far too high. The methods' agreement is therefore also counted without it. A value “on a cluster” is a hybrid's on the slab, corrected to the named method on a cluster that is cut from it, and so isn't independent of that hybrid's."}, {"for": ["β-Si₃N₄(0001) with 6.0 NH₂ and 6.0 NH per nm²"], "about": "Plane-wave PAW DFT on slabs in VASP 6.6.1, with no zero-point terms. A learned potential proposed the structures, r²SCAN+rVV10 converged them, and any other method is a single point on those. This sort of step missed our check against measurements. Against 4 measured apparent activation energies, of silanes with silica's OH and of water with Al–CH₃, with zero-point terms added, r²SCAN+rVV10 was off by 0.27 eV on average (31% of their mean size), and too low in 2. On the same structures the error was 0.26 eV (30%) in HSE06-D3(BJ), 0.28 eV (33%) in rev-vdW-DF2, 0.48 eV (56%) in RPBE. Of 5 differences over 0.3 eV between those cases, r²SCAN+rVV10 had the right sign in 3, and was off by 0.45 eV (55%) on average. One reference was measured in supercritical CO₂, and one is our slope through two measured rates. No barrier of a metal precursor, or on a nitride, was checked. As a rough test of energies, one molecule's ligand exchanges in r²SCAN+rVV10 released this share of a whole cycle's measured heat, which includes the film's condensation: 72% for Al₂O₃. These checks, and any counts of repeated searches, are from calculations in our DFT code, another code. On our DFT code's structures for 81 cases, VASP's barriers and energies differed from that code's by a mean 0.016 eV in r²SCAN+rVV10 (1.4% of their mean size), by 0.009 eV or less in HSE06-D3(BJ) and RPBE (under 1%), and by 0.031 eV in rev-vdW-DF2 (3%). In the 38 quickest of 64 cases that were repeated whole, r²SCAN+rVV10's values differed by a median 0.013 eV (1%). But three of those searches ended with another path or site, and had values up to fourfold, or 1.5 eV, apart. RPBE has no dispersion term, so can put a state that dispersion binds, as it does a large adsorbed molecule, far too high. The methods' agreement is therefore also counted without it."}], "members": [{"member": "α-cristobalite SiO₂(101) with 4.9 single silanols per nm²", "note": "Its own record lists a doubt.", "r²SCAN+rVV10": 0.09, "CCSD(T) on a cluster": 0.21, "HSE06-D3(BJ)": 0.16, "rev-vdW-DF2": 0.12, "RPBE": 0.71, "ωB97M-V on a cluster": 0.18}, {"member": "β-Si₃N₄(0001) with 6.0 NH₂ and 6.0 NH per nm²", "note": "Its own record lists a doubt.", "r²SCAN+rVV10": 0.28, "HSE06-D3(BJ)": 0.3, "rev-vdW-DF2": 0.3, "RPBE": 0.84}], "agreement": {"margin": 0.03, "all methods but CCSD(T) on a cluster and RPBE and ωB97M-V on a cluster": {"on_each_member's_sign": {"agree": 2, "disagree": 0}, "on_each_pair's_order": {"agree": 1, "disagree": 0}}, "all methods": {"on_each_member's_sign": {"agree": 2, "disagree": 0}, "on_each_pair's_order": {"agree": 1, "disagree": 0}}, "HSE06-D3(BJ) against r²SCAN+rVV10": {"on_each_member's_sign": {"agree": 2, "disagree": 0}, "on_each_pair's_order": {"agree": 1, "disagree": 0}, "mean_difference": 0.045, "mean_absolute_difference_as_percent_of_the_mean_size": 24.3, "mean_absolute_difference_in_changes_between_members_as_percent_of_their_mean_size": 26.3}, "rev-vdW-DF2 against r²SCAN+rVV10": {"on_each_member's_sign": {"agree": 2, "disagree": 0}, "on_each_pair's_order": {"agree": 1, "disagree": 0}, "mean_difference": 0.025, "mean_absolute_difference_as_percent_of_the_mean_size": 13.5, "mean_absolute_difference_in_changes_between_members_as_percent_of_their_mean_size": 5.3}, "RPBE against r²SCAN+rVV10": {"on_each_member's_sign": {"agree": 2, "disagree": 0}, "on_each_pair's_order": {"agree": 1, "disagree": 0}, "mean_difference": 0.59, "mean_absolute_difference_as_percent_of_the_mean_size": 318.9, "mean_absolute_difference_in_changes_between_members_as_percent_of_their_mean_size": 31.6}}}, {"quantity": "the adsorption energy, in eV", "methods_and_checks": [{"for": ["α-cristobalite SiO₂(101) with 4.9 single silanols per nm²"], "about": "Plane-wave PAW DFT on slabs in VASP 6.6.1, with no zero-point terms. A learned potential proposed the structures, r²SCAN+rVV10 converged them, and any other method is a single point on those. This sort of step missed our check against measurements. Against 4 measured apparent activation energies, of silanes with silica's OH and of water with Al–CH₃, with zero-point terms added, r²SCAN+rVV10 was off by 0.27 eV on average (31% of their mean size), and too low in 2. On the same structures the error was 0.26 eV (30%) in HSE06-D3(BJ), 0.28 eV (33%) in rev-vdW-DF2, 0.48 eV (56%) in RPBE. Of 5 differences over 0.3 eV between those cases, r²SCAN+rVV10 had the right sign in 3, and was off by 0.45 eV (55%) on average. One reference was measured in supercritical CO₂, and one is our slope through two measured rates. No barrier of a metal precursor, or on a nitride, was checked. As a rough test of energies, one molecule's ligand exchanges in r²SCAN+rVV10 released this share of a whole cycle's measured heat, which includes the film's condensation: 72% for Al₂O₃. These checks, and any counts of repeated searches, are from calculations in our DFT code, another code. On our DFT code's structures for 81 cases, VASP's barriers and energies differed from that code's by a mean 0.016 eV in r²SCAN+rVV10 (1.4% of their mean size), by 0.009 eV or less in HSE06-D3(BJ) and RPBE (under 1%), and by 0.031 eV in rev-vdW-DF2 (3%). In the 38 quickest of 64 cases that were repeated whole, r²SCAN+rVV10's values differed by a median 0.013 eV (1%). But three of those searches ended with another path or site, and had values up to fourfold, or 1.5 eV, apart. RPBE has no dispersion term, so can put a state that dispersion binds, as it does a large adsorbed molecule, far too high. The methods' agreement is therefore also counted without it. A value “on a cluster” is a hybrid's on the slab, corrected to the named method on a cluster that is cut from it, and so isn't independent of that hybrid's."}, {"for": ["β-Si₃N₄(0001) with 6.0 NH₂ and 6.0 NH per nm²"], "about": "Plane-wave PAW DFT on slabs in VASP 6.6.1, with no zero-point terms. A learned potential proposed the structures, r²SCAN+rVV10 converged them, and any other method is a single point on those. This sort of step missed our check against measurements. Against 4 measured apparent activation energies, of silanes with silica's OH and of water with Al–CH₃, with zero-point terms added, r²SCAN+rVV10 was off by 0.27 eV on average (31% of their mean size), and too low in 2. On the same structures the error was 0.26 eV (30%) in HSE06-D3(BJ), 0.28 eV (33%) in rev-vdW-DF2, 0.48 eV (56%) in RPBE. Of 5 differences over 0.3 eV between those cases, r²SCAN+rVV10 had the right sign in 3, and was off by 0.45 eV (55%) on average. One reference was measured in supercritical CO₂, and one is our slope through two measured rates. No barrier of a metal precursor, or on a nitride, was checked. As a rough test of energies, one molecule's ligand exchanges in r²SCAN+rVV10 released this share of a whole cycle's measured heat, which includes the film's condensation: 72% for Al₂O₃. These checks, and any counts of repeated searches, are from calculations in our DFT code, another code. On our DFT code's structures for 81 cases, VASP's barriers and energies differed from that code's by a mean 0.016 eV in r²SCAN+rVV10 (1.4% of their mean size), by 0.009 eV or less in HSE06-D3(BJ) and RPBE (under 1%), and by 0.031 eV in rev-vdW-DF2 (3%). In the 38 quickest of 64 cases that were repeated whole, r²SCAN+rVV10's values differed by a median 0.013 eV (1%). But three of those searches ended with another path or site, and had values up to fourfold, or 1.5 eV, apart. RPBE has no dispersion term, so can put a state that dispersion binds, as it does a large adsorbed molecule, far too high. The methods' agreement is therefore also counted without it."}], "members": [{"member": "α-cristobalite SiO₂(101) with 4.9 single silanols per nm²", "note": "Its own record lists a doubt.", "r²SCAN+rVV10": -0.69, "CCSD(T) on a cluster": -0.68, "HSE06-D3(BJ)": -0.7, "rev-vdW-DF2": -0.67, "RPBE": -0.3, "ωB97M-V on a cluster": -0.68}, {"member": "β-Si₃N₄(0001) with 6.0 NH₂ and 6.0 NH per nm²", "note": "Its own record lists a doubt.", "r²SCAN+rVV10": -0.35, "HSE06-D3(BJ)": -0.35, "rev-vdW-DF2": -0.34, "RPBE": -0.04}], "agreement": {"margin": 0.03, "all methods but CCSD(T) on a cluster and RPBE and ωB97M-V on a cluster": {"on_each_member's_sign": {"agree": 2, "disagree": 0}, "on_each_pair's_order": {"agree": 1, "disagree": 0}}, "all methods": {"on_each_member's_sign": {"agree": 2, "disagree": 0}, "on_each_pair's_order": {"agree": 1, "disagree": 0}}, "HSE06-D3(BJ) against r²SCAN+rVV10": {"on_each_member's_sign": {"agree": 2, "disagree": 0}, "on_each_pair's_order": {"agree": 1, "disagree": 0}, "mean_difference": -0.005, "mean_absolute_difference_as_percent_of_the_mean_size": 1.0, "mean_absolute_difference_in_changes_between_members_as_percent_of_their_mean_size": 2.9}, "rev-vdW-DF2 against r²SCAN+rVV10": {"on_each_member's_sign": {"agree": 2, "disagree": 0}, "on_each_pair's_order": {"agree": 1, "disagree": 0}, "mean_difference": 0.015, "mean_absolute_difference_as_percent_of_the_mean_size": 2.9, "mean_absolute_difference_in_changes_between_members_as_percent_of_their_mean_size": 2.9}, "RPBE against r²SCAN+rVV10": {"on_each_member's_sign": {"agree": 2, "disagree": 0}, "on_each_pair's_order": {"agree": 1, "disagree": 0}, "mean_difference": 0.35, "mean_absolute_difference_as_percent_of_the_mean_size": 67.3, "mean_absolute_difference_in_changes_between_members_as_percent_of_their_mean_size": 23.5}}}, {"quantity": "the reaction energy, in eV", "methods_and_checks": [{"for": ["α-cristobalite SiO₂(101) with 4.9 single silanols per nm²"], "about": "Plane-wave PAW DFT on slabs in VASP 6.6.1, with no zero-point terms. A learned potential proposed the structures, r²SCAN+rVV10 converged them, and any other method is a single point on those. This sort of step missed our check against measurements. Against 4 measured apparent activation energies, of silanes with silica's OH and of water with Al–CH₃, with zero-point terms added, r²SCAN+rVV10 was off by 0.27 eV on average (31% of their mean size), and too low in 2. On the same structures the error was 0.26 eV (30%) in HSE06-D3(BJ), 0.28 eV (33%) in rev-vdW-DF2, 0.48 eV (56%) in RPBE. Of 5 differences over 0.3 eV between those cases, r²SCAN+rVV10 had the right sign in 3, and was off by 0.45 eV (55%) on average. One reference was measured in supercritical CO₂, and one is our slope through two measured rates. No barrier of a metal precursor, or on a nitride, was checked. As a rough test of energies, one molecule's ligand exchanges in r²SCAN+rVV10 released this share of a whole cycle's measured heat, which includes the film's condensation: 72% for Al₂O₃. These checks, and any counts of repeated searches, are from calculations in our DFT code, another code. On our DFT code's structures for 81 cases, VASP's barriers and energies differed from that code's by a mean 0.016 eV in r²SCAN+rVV10 (1.4% of their mean size), by 0.009 eV or less in HSE06-D3(BJ) and RPBE (under 1%), and by 0.031 eV in rev-vdW-DF2 (3%). In the 38 quickest of 64 cases that were repeated whole, r²SCAN+rVV10's values differed by a median 0.013 eV (1%). But three of those searches ended with another path or site, and had values up to fourfold, or 1.5 eV, apart. RPBE has no dispersion term, so can put a state that dispersion binds, as it does a large adsorbed molecule, far too high. The methods' agreement is therefore also counted without it. A value “on a cluster” is a hybrid's on the slab, corrected to the named method on a cluster that is cut from it, and so isn't independent of that hybrid's."}, {"for": ["β-Si₃N₄(0001) with 6.0 NH₂ and 6.0 NH per nm²"], "about": "Plane-wave PAW DFT on slabs in VASP 6.6.1, with no zero-point terms. A learned potential proposed the structures, r²SCAN+rVV10 converged them, and any other method is a single point on those. This sort of step missed our check against measurements. Against 4 measured apparent activation energies, of silanes with silica's OH and of water with Al–CH₃, with zero-point terms added, r²SCAN+rVV10 was off by 0.27 eV on average (31% of their mean size), and too low in 2. On the same structures the error was 0.26 eV (30%) in HSE06-D3(BJ), 0.28 eV (33%) in rev-vdW-DF2, 0.48 eV (56%) in RPBE. Of 5 differences over 0.3 eV between those cases, r²SCAN+rVV10 had the right sign in 3, and was off by 0.45 eV (55%) on average. One reference was measured in supercritical CO₂, and one is our slope through two measured rates. No barrier of a metal precursor, or on a nitride, was checked. As a rough test of energies, one molecule's ligand exchanges in r²SCAN+rVV10 released this share of a whole cycle's measured heat, which includes the film's condensation: 72% for Al₂O₃. These checks, and any counts of repeated searches, are from calculations in our DFT code, another code. On our DFT code's structures for 81 cases, VASP's barriers and energies differed from that code's by a mean 0.016 eV in r²SCAN+rVV10 (1.4% of their mean size), by 0.009 eV or less in HSE06-D3(BJ) and RPBE (under 1%), and by 0.031 eV in rev-vdW-DF2 (3%). In the 38 quickest of 64 cases that were repeated whole, r²SCAN+rVV10's values differed by a median 0.013 eV (1%). But three of those searches ended with another path or site, and had values up to fourfold, or 1.5 eV, apart. RPBE has no dispersion term, so can put a state that dispersion binds, as it does a large adsorbed molecule, far too high. The methods' agreement is therefore also counted without it."}], "members": [{"member": "α-cristobalite SiO₂(101) with 4.9 single silanols per nm²", "note": "Its own record lists a doubt.", "r²SCAN+rVV10": 0.26, "HSE06-D3(BJ)": 0.3, "rev-vdW-DF2": 0.25, "RPBE": 0.35}, {"member": "β-Si₃N₄(0001) with 6.0 NH₂ and 6.0 NH per nm²", "note": "Its own record lists a doubt.", "r²SCAN+rVV10": 0.64, "HSE06-D3(BJ)": 0.68, "rev-vdW-DF2": 0.64, "RPBE": 0.66}], "agreement": {"margin": 0.03, "all methods but RPBE": {"on_each_member's_sign": {"agree": 2, "disagree": 0}, "on_each_pair's_order": {"agree": 1, "disagree": 0}}, "all methods": {"on_each_member's_sign": {"agree": 2, "disagree": 0}, "on_each_pair's_order": {"agree": 1, "disagree": 0}}, "HSE06-D3(BJ) against r²SCAN+rVV10": {"on_each_member's_sign": {"agree": 2, "disagree": 0}, "on_each_pair's_order": {"agree": 1, "disagree": 0}, "mean_difference": 0.04, "mean_absolute_difference_as_percent_of_the_mean_size": 8.9, "mean_absolute_difference_in_changes_between_members_as_percent_of_their_mean_size": 0.0}, "rev-vdW-DF2 against r²SCAN+rVV10": {"on_each_member's_sign": {"agree": 2, "disagree": 0}, "on_each_pair's_order": {"agree": 1, "disagree": 0}, "mean_difference": -0.005, "mean_absolute_difference_as_percent_of_the_mean_size": 1.1, "mean_absolute_difference_in_changes_between_members_as_percent_of_their_mean_size": 2.6}, "RPBE against r²SCAN+rVV10": {"on_each_member's_sign": {"agree": 2, "disagree": 0}, "on_each_pair's_order": {"agree": 1, "disagree": 0}, "mean_difference": 0.055, "mean_absolute_difference_as_percent_of_the_mean_size": 12.2, "mean_absolute_difference_in_changes_between_members_as_percent_of_their_mean_size": 18.4}}}]}